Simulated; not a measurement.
{"formula": "Sc2AuS", "space_group": "Cmcm", "property": "Mössbauer parameters", "of": {"nucleus": "197Au"}, "method": {"name": "r²SCAN", "program": "dft", "known_error": "Those of linear gold(I) were 11 to 38% too small, and those of square-planar gold(III) up to 1.9 mm/s off, most of all where the measured one is near zero."}, "notes": ["Spin–orbit coupling is left out, which can move the gradients at and beside Au. In our tests it moved some heavy elements' by next to nothing, and Bi's in Bi₂Se₃ by over half.", "The line was fitted to shifts from −1.47 to +2.45 mm/s, so one outside that range may be further off."], "structure": {"cell": {"a": 3.681, "b": 21.236, "c": 3.926}, "sites": [["Sc", "4c", 0, 0.072, 0.25], ["Sc", "4c", 0, 0.3143, 0.25], ["Au", "4c", 0, 0.4518, 0.25], ["S", "4c", 0, 0.1928, 0.25]], "relaxed_in": "r²SCAN", "starting_structure": "a calculated one from the Alexandria database"}, "values": {"sites": {"Au": {"isomer_shift_mm_per_s": null, "quadrupole_splitting_mm_per_s": -3.35, "Vzz_1e21_V_per_m2": -30.7, "asymmetry": 0.42, "Vzz_axis": "along b (towards a neighbouring Sc)"}}}, "ground_state": {"method": "r²SCAN", "program": "dft", "energy_above_hull_meV_per_atom": 24, "magnetic_order": "none"}, "notes_on_the_results": {"notes": ["The parameters are for atoms at rest. Velocities are for the γ ray of 77.3 keV. The splitting has the sign of eQVzz, for the ground level's tabulated quadrupole moment Q of +547 mb (Stone, IAEA, INDC(NDS)-0833, 2021).", "At Au the isomer shift comes out as +6.64 mm/s.", "By Löwdin's projections in the DFT code, Au's d orbitals hold 9.56 electrons, and dxy + dx²−y² − (dxz + dyz)/2 − dz² is 0.00, with z along the axis of Vzz. These counts move charge from anions to cations, so they compare only between sites with like neighbours, and to about 0.03 electron. A positive imbalance makes Vzz more positive, but uneven p orbitals, which aren't counted, often outweigh it.", "The isomer shift is against a source in Pt, from the density at the nucleus by a straight line that is fitted to the measured shifts of 12 sites. It misses those by nearly a fifth of their range, so the shift isn't given as a value."]}, "run_times": {"this_property": ["r²SCAN single point with electric field gradients (8 atoms, 2,700 k-points): 2.4 min on 4 vCPUs (Intel Xeon).", "r²SCAN single point with electric field gradients on a coarser k-mesh as a check (8 atoms, 1,280 k-points): 1.7 min on 4 vCPUs (Intel Xeon).", "r²SCAN single point (8 atoms, 640 k-points): 25 s on 4 vCPUs (AMD EPYC).", "Together these used 18 vCPU-minutes."]}}